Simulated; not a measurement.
{"formula": "BaClF", "space_group": "P4/nmm", "property": "Seebeck coefficient against doping and temperature", "of": {"carriers": "holes"}, "method": {"name": "Boltzmann equation at a constant relaxation time, on r²SCAN's bands with spin–orbit coupling", "program": "The DFT code and BoltzTraP2 26.3.1", "known_error": "In our only tests with gaps over 1 eV in r²SCAN, on three oxides and TiCoSb, whose gaps reach 2.2 eV, it fell short of all 14 measured coefficients, typically by a third."}, "notes": ["BoltzTraP2 interpolated the bands from 84 k-points that symmetry leaves distinct, and misses further points near the edges by about 1 meV.", "Each mass is that of one parabolic band with as many holes and the same conductivity or Seebeck coefficient.", "The values without an axis are for grains of all orientations side by side.", "While one sign of carrier conducts, the coefficient depends on how the relaxation time changes with energy, and not on its length. The second set of values has scattering in proportion to the density of states, which in doped crystals missed measurements by more, nearly always falling short, and sometimes had the wrong sign.", "Doping only moves the Fermi level in the static crystal's bands, which is crude at 10²¹ per cm³. Phonon drag and polarons are left out, and whether the crystal can be so doped or so heated isn't calculated.", "The remaining notes are on the crystal's structure and ground state.", "The gap of a halide in r²SCAN is typically 25 to 35% too narrow, by our tests."], "caution": "Some of these results are doubtful; see the notes after them.", "structure": {"origin_choice": 2, "cell": {"a": 4.405, "c": 7.24}, "sites": [["Ba", "2c", 0.25, 0.25, 0.2039], ["Cl", "2c", 0.25, 0.25, 0.6495], ["F", "2a", 0.75, 0.25, 0]], "relaxed_in": "r²SCAN", "starting_structure": "a measured one from the Crystallography Open Database"}, "values": {"net_doping_per_cm3": [1e+18, 1e+19, 1e+20, 1e+21], "seebeck_coefficient_microvolt_per_K": {"300 K": [640, 443, 257, 113], "600 K": [773, 575, 379, 201], "900 K": [838, 640, 442, 251]}, "seebeck_coefficient_with_scattering_by_density_of_states_microvolt_per_K": {"300 K": [539, 342, 160, 36], "600 K": [666, 468, 274, 102], "900 K": [743, 544, 347, 161]}, "seebeck_coefficient_by_axis_microvolt_per_K": {"a": {"300 K": [667, 470, 281, 130], "600 K": [799, 601, 404, 222], "900 K": [856, 658, 460, 266]}, "c": {"300 K": [606, 408, 221, 76], "600 K": [712, 514, 317, 133], "900 K": [775, 577, 379, 188]}}, "conductivity_over_relaxation_time_1e18_per_ohm_m_s": {"300 K": [0.009, 0.09, 0.85, 6.7], "600 K": [0.0059, 0.059, 0.58, 5.1], "900 K": [0.0043, 0.043, 0.43, 4.0]}, "conductivity_over_relaxation_time_by_axis_1e18_per_ohm_m_s": {"a": {"300 K": [0.0077, 0.077, 0.76, 7.0], "600 K": [0.0063, 0.063, 0.62, 5.9], "900 K": [0.0051, 0.051, 0.5, 4.8]}, "c": {"300 K": [0.012, 0.12, 1.0, 6.1], "600 K": [0.0052, 0.052, 0.5, 3.7], "900 K": [0.0028, 0.028, 0.27, 2.3]}}, "fermi_level_below_the_valence_band_top_eV": {"300 K": [-0.12, -0.06, 0.0, 0.09], "600 K": [-0.33, -0.21, -0.09, 0.05], "900 K": [-0.57, -0.39, -0.21, -0.02]}, "conductivity_mass_in_electron_masses": {"300 K": [3.1, 3.1, 3.3, 4.2], "600 K": [4.7, 4.7, 4.8, 5.5], "900 K": [6.5, 6.5, 6.6, 7.1]}, "seebeck_mass_in_electron_masses": {"300 K": [3.1, 3.1, 3.3, 4.2], "600 K": [4.4, 4.4, 4.4, 4.8], "900 K": [4.8, 4.8, 4.8, 4.9]}, "highest_power_factor_over_relaxation_time_1e10_W_per_m_K2_s": {"300 K": 8.7, "600 K": 21, "900 K": 25}, "doping_at_that_power_factor_per_cm3": {"300 K": 8e+20, "600 K": 1e+21, "900 K": 1e+21}, "seebeck_coefficient_at_that_power_factor_microvolt_per_K": {"300 K": 127, "600 K": 201, "900 K": 251}, "gap_of_these_bands_eV": 5.91}, "ground_state": {"method": "r²SCAN", "program": "dft", "energy_above_hull_meV_per_atom": 0, "magnetic_order": "none"}, "notes_on_the_results": {"notes": ["The bands have a gap of 5.91 eV, against a gap of 5.95 eV without spin–orbit coupling.", "Within 0.3 eV of their top, the valence bands have maxima at Γ (one valley), at Γ (one valley, 0.05 eV lower), at Γ (one valley, 0.21 eV lower) and at A (one valley, 0.28 eV lower). Valleys with a barrier of under 15 meV between them count as one.", "The highest power factor is sought among the dopings of 10¹⁷ to 10²¹ per cm³ that give the coefficient the carriers' own sign, and leave the Fermi level within 0.5 eV of the gap. At 600 and 900 K it is still rising at one of those limits."]}, "run_times": {"this_property": ["r²SCAN+SOC single point with band energies, 2 runs (6 atoms, 64 k-points): 7 s (bands at 40 k-points) and 7 s (bands at 48 k-points) on 16 vCPUs (AMD EPYC).", "r²SCAN+SOC single point with band energies (6 atoms, 64 k-points, bands at 20 k-points): 11 s on 4 vCPUs (AMD EPYC).", "BoltzTraP2, band interpolation and Boltzmann transport (6 atoms, 8 bands, 84 irreducible k-points): 6 s on 4 vCPUs (Intel Xeon).", "BoltzTraP2, band interpolation and search for valleys (6 atoms, 8 bands, 84 irreducible k-points): 2 s on 4 vCPUs (Intel Xeon).", "Together these used 5.0 vCPU-minutes."]}}